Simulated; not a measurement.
{"formula": "Sc6Rh5Sn", "space_group": "Immm", "property": "orbital make-up of the electronic states", "method": {"name": "r²SCAN, with Löwdin's projections of the states", "program": "our DFT code", "known_error": "In our tests on 61 crystals, our DFT code and VASP agreed within 0.05 eV on a centre and 1 point on a share nine times in ten, but another choice of orbitals often changes a share by 10 to 60% of itself, and typically moves a centre by 0.1 eV, or by 0.3 for an early metal's d and 0.7 for a metal's p."}, "notes": ["Our DFT code projects the states on free atoms' orbitals, made orthogonal by Löwdin's method, and our own script averages over energy, so counts and shares are approximate.", "A shell's centre is the mean energy of the middle 80% of its filled states, over all its element's atoms, and its marks are the means around their 10% and 90% points. Its count includes its share of the bonds, so a formally empty shell has one too.", "Energies are from the Fermi level, and states are counted down to −12 eV, or −17 for Sc 3d, Sn 5s and Sn 5p. A shell may have gaps between its marks, so its centre is a mean and needn't be a level. Weight in a distant band can pull a mark far out, and the centre too.", "Densities of states are of both spins, and are converged to about 5%, except beside narrow peaks and in dips. Those at the Fermi level are averaged over about 0.1 eV, so beside a steep edge they take in its tail.", "The rest of the states lies in shells that aren't named, such as most elements' outer s, or in no orbital, as between the atoms. Most metals' empty p shells aren't projected on, so their neighbours' counts and shares take in part of that weight.", "The d shell of Sc is wide enough to take in part of the neighbours' states, so its weight in the filled states and at the Fermi level can be too high.", "These states are calculated without spin–orbit coupling, which would split Sn 5p."], "structure": {"cell": {"a": 4.613, "b": 6.564, "c": 13.889}, "sites": [["Sc", "4g", 0, 0.2319, 0], ["Sc", "8l", 0, 0.258, 0.3271], ["Rh", "2b", 0, 0.5, 0.5], ["Rh", "4i", 0, 0, 0.1679], ["Rh", "4j", 0.5, 0, 0.3354], ["Sn", "2c", 0.5, 0.5, 0]], "relaxed_in": "r²SCAN", "starting_structure": "a calculated one from the Alexandria database"}, "values": {"filled_shells": {"Sc 3d": {"electrons_per_atom": 1.8, "centre_eV": -2.55, "lower_mark_eV": -4.2, "upper_mark_eV": -0.6}, "Rh 4d": {"electrons_per_atom": 8.4, "centre_eV": -2.81, "lower_mark_eV": -3.9, "upper_mark_eV": -1.6}, "Sn 5s": {"electrons_per_atom": 1.4, "centre_eV": -8.28, "lower_mark_eV": -9.0, "upper_mark_eV": -3.2}, "Sn 5p": {"electrons_per_atom": 3.2, "centre_eV": -3.22, "lower_mark_eV": -5.0, "upper_mark_eV": -0.9}}, "states_at_the_fermi_level_per_eV_per_atom": 0.4, "mean_states_per_eV_per_atom_in_ranges_from_the_fermi_level": {"−1.5 to 0 eV": 0.44, "−0.3 to 0 eV": 0.42, "0 to 0.3 eV": 0.49, "0 to 1.5 eV": 0.86}, "shares_at_the_fermi_level_percent": {"Rh 4d": 41, "Sc 3d": 32, "Sn 5p": 7, "Sn 5s": 2, "the rest": 19}, "states_at_the_fermi_level_per_eV_per_atom_of_its_element": {"Sc 3d": 0.26, "Rh 4d": 0.4, "Sn 5s": 0.074, "Sn 5p": 0.32}}, "ground_state": {"method": "r²SCAN", "program": "our DFT code", "energy_above_hull_meV_per_atom": 81, "magnetic_order": "none"}, "notes_on_the_results": {"notes": ["Within 1.5 eV of the Fermi level the density of states, per eV and atom and averaged over about 0.1 eV, is highest (1.36) at the upper end of that range. Within 1.5 eV of the Fermi level it is lowest (0.34) at −0.95 eV."]}, "run_times": {"this_property": ["Our DFT code, r²SCAN single point with density of states (12 atoms, 8×8×8 k-mesh, 15×15×15 k-mesh for the density of states): 1.8 min on 16 vCPUs (Intel Xeon)."]}}